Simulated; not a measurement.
{"formula": "NiWO4", "space_group": "P2_1/c", "property": "altermagnetism and spin splitting", "method": {"name": "r²SCAN+U (U = 2.4 eV on Ni and 3 eV on W)", "program": "dft", "known_error": "Its classing of a given order agreed with a second analysis for all 137 antiferromagnets in our tests, so it is as sure as the calculated order and structure."}, "notes": ["The values leave out spin–orbit coupling.", "The remaining notes are on the crystal's structure and ground state.", "In our tests on oxides of divalent Mn or Ni, the gap in r²SCAN with a U was mostly too narrow, by up to 1.8 eV.", "r²SCAN+U can choose the wrong magnetic order, or give one to a crystal that really has none."], "caution": "The crystal's structure or ground state is in some doubt; see the notes after the results.", "values": {"is_altermagnet": false, "largest_spin_moment_within_a_sphere_μB": 1.69, "best_other_order_less_best_altermagnet_meV_per_magnetic_atom": -11}, "measured": ["Measured on NiWO4 (P2/c): ordered moment 2.25 μB (for Ni, by neutron diffraction, on a single crystal)."], "structure": {"cell": {"a": 5.531, "b": 4.684, "c": 5.539, "beta": 114.06}, "sites": [["Ni", "2a", 0, 0, 0], ["W", "2d", 0.5, 0, 0.5], ["O", "4e", 0.1769, 0.1879, 0.3755], ["O", "4e", 0.3634, 0.7121, 0.6727]], "relaxed_in": "r²SCAN+U (U = 2.4 eV on Ni and 3 eV on W)", "starting_structure": "a calculated one from the Alexandria database"}, "ground_state": {"method": "r²SCAN+U", "program": "dft", "energy_above_hull_meV_per_atom": 88, "magnetic_order": "antiferromagnetic"}, "notes_on_the_results": {"notes": ["In the calculated order, spins are parallel out to 4.68 Å, and opposed in half of the Ni–Ni pairs at 5.53 Å and in all at 5.59 Å. The real crystal's pattern can be another.", "It isn't an altermagnet, since a translation takes one spin's atoms to the other's, which makes the two spins' bands the same at every k-point. Of the orders that were searched, the best altermagnet lies 11 meV per Ni higher. That compares the best order of each sort on the structure and k-points of the search's rougher runs, and so leaves out what each gains by relaxing.", "The remaining notes are on the crystal's structure and ground state.", "The crystal lies 88 meV per atom above another structure of this formula, a measured one (COD 8103678) in space group P2/c."]}}